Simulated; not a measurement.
{"formula": "Ag5Zn3", "space_group": "Cmmm", "property": "relaxed structure and formation energy", "method": {"name": "r²SCAN", "program": "dft", "known_error": "On alloys and other crystals with few anions or none in our tests, it missed measured formation enthalpies by 0.05 eV per atom and volumes by 1.5% on average. Its competing phases and elements may have used any of our builds. Put on one zero, their energies agreed within 0.13 meV per atom in nine of ten, but about one magnetic run in fifty ended in another state."}, "notes": ["A learned potential took the relaxation's first steps, and DFT finished it. No distortion of lower symmetry was looked for, except any that an order of spins or orbitals brings, so the crystal may be unstable against one.", "The hull is built from a list of measured and predicted phases of these elements, in the same method. Most of those were relaxed by a learned potential and then loosely by DFT, which in a few left the potential's cell as it was.", "In our tests the cohesive energies of 22 transition metals missed by 0.4 eV per atom on average, and a compound carries its elements' errors in proportion.", "The states at the Fermi level are averaged over about 0.1 eV.", "A label such as Ag1 counts that element's sites, in the structure's order.", "The formation energy is relative to fcc Ag and hcp Zn."], "caution": "Some of these results are doubtful; see the notes after them.", "structure": {"cell": {"a": 7.479, "b": 8.317, "c": 4.119}, "sites": [["Ag", "2a", 0, 0, 0], ["Ag", "4e", 0.25, 0.25, 0], ["Ag", "4h", 0.2713, 0, 0.5], ["Zn", "2b", 0.5, 0, 0], ["Zn", "4j", 0, 0.2369, 0.5]], "relaxed_in": "r²SCAN", "before_relaxation": {"source": "a calculated one from the Alexandria database", "space_group": "Cmmm", "cell": {"a": 7.574, "b": 8.224, "c": 4.281}, "sites": [["Ag", "2a", 0, 0, 0], ["Ag", "4e", 0.25, 0.25, 0], ["Ag", "4h", 0.2752, 0, 0.5], ["Zn", "2b", 0.5, 0, 0], ["Zn", "4j", 0, 0.2311, 0.5]]}}, "values": {"formation_energy_eV_per_atom": -0.02, "energy_above_hull_meV_per_atom": 21, "cohesive_energy_eV_per_atom": 2.37, "band_gap_eV": 0.0, "states_at_fermi_level_per_eV_per_atom": 0.26, "unenhanced_sommerfeld_coefficient_mJ_per_K2_per_mol_of_atoms": 0.6, "density_g_per_cm3": 9.53, "volume_Å3_per_atom": 16.01, "magnetic_order": "none", "dimensions_of_bonding": 3, "is_polar": false, "nearest_neighbours_Å": {"Ag–Zn": 2.68, "Ag–Ag": 2.8}, "neighbours": {"Ag1": "8 Ag (4 at 2.80 and 4 at 2.89 Å) and 4 Zn at 2.85 Å [cuboctahedron]", "Ag2": "6 Zn (4 at 2.78 and 2 at 2.80 Å) and 6 Ag (2 at 2.80 and 4 at 2.93 Å) [cuboctahedron]", "Ag3": "6 Zn (2 at 2.68, 2 at 2.78 and 2 at 2.83 Å) and 6 Ag (2 at 2.89 and 4 at 2.93 Å) [cuboctahedron]", "Zn1": "8 Ag (4 at 2.68 and 4 at 2.80 Å) and 4 Zn at 3.00 Å [cuboctahedron]", "Zn2": "10 Ag (6 at 2.78, 2 at 2.83 and 2 at 2.85 Å) and 2 Zn at 3.00 Å [cuboctahedron]"}, "lowest_mixture_of_other_formulas": [{"formula": "Ag2Zn", "space_group": "P-62m", "share_of_atoms": 0.797, "formation_energy_eV_per_atom": -0.038, "structure_is_from": "Alexandria"}, {"formula": "Ag6Zn7", "space_group": "R-3m", "share_of_atoms": 0.203, "formation_energy_eV_per_atom": -0.052, "structure_is_from": "Alexandria"}], "energy_above_that_mixture_meV_per_atom": 21}, "notes_on_the_results": {"notes": ["Another structure of this formula, one from Alexandria in space group P4/mmm, lies 5 meV per atom below the crystal, which counts as a tie, and has nearly the same volume.", "No lower state came from starting with parallel spins."]}, "run_times": {"relaxation_and_ground_state": ["The learned potential PET-MAD, first guess at the structure, which DFT may not use (8 atoms): 9 s on 4 vCPUs (Intel Xeon).", "r²SCAN single point, 5 runs (8 atoms): from 7 s (250 k-points, light settings) to 15 s (686 k-points) on 4 vCPUs (AMD EPYC), summing to 54 s.", "r²SCAN relaxation (8 atoms, 300 k-points, 5 steps): 9 s on 16 vCPUs (AMD EPYC).", "r²SCAN single point with band energies (8 atoms, 336 k-points, bands at 275 k-points): 11 s on 16 vCPUs (AMD EPYC).", "Together these used 9.5 vCPU-minutes."]}}